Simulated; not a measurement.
{"series": "Binding of C₂H₃O₂⁻, to give M(II) with 1 × acetate, at a net charge of +1", "what_changes": "the element M", "about": "These values are gathered from the members' own records, and the series may have further members that aren't given here. A pair of members is compared in the methods that have both. The methods disagree on it if two put it in opposite orders, each by more than any stated margin, and it's otherwise too close to tell if one is within that margin. Signs are counted likewise. A percentage is null where the mean size is within the margin. Agreement between methods doesn't show that they're right.", "quantities": [{"quantity": "log₁₀ K of binding, with 12 outer waters", "methods_and_checks": ["Single points in def2-TZVPD and SMD water, with any CCSD(T) in a local approximation (DLPNO) and near its basis limit, on B3LYP-D4's structures and vibrations of the lowest forms that a learned potential proposed, at 25 °C. Any CCSD(T) has ωB97M-V's outer waters. All methods share their arrangements, which scatter by about 6 kJ/mol a solute, so small differences between members may be chance. Against 553 binding constants that were measured, or follow from measured constants, ωB97M-V's values with 12 outer waters were 2.5 powers of ten off on average (50% of their mean size), with a mean error of +1.8. The other methods' average misses were: PBE0-D3(BJ) 3.3, r²SCAN-D4 2.9, CCSD(T) 2.5 (on 131). Between like-charged cases that differ only in the ion or the ligand, the 2741 changes were off by 67% of their measured mean size, and 92% of the 1754 of a power of ten or more had the right sign. Within one oxidation state, the 2708 changes were off by 67% of their measured mean size, and 92% of the 1736 of a power of ten or more had the right sign. The check of ωB97M-V, whose marks were 2 powers of ten, 50% and 85%, was missed."], "members": [{"member": "Mg", "note": "[Mg(H₂O)₆]²⁺ + C₂H₃O₂⁻ ⇌ [Mg(C₂H₃O₂)(H₂O)₅]⁺ + H₂O.", "ωB97M-V": 2.4, "PBE0-D3(BJ)": 2.3, "r²SCAN-D4": 2.0}, {"member": "Ca", "note": "[Ca(H₂O)₈]²⁺ + C₂H₃O₂⁻ ⇌ [Ca(C₂H₃O₂)(H₂O)₆]⁺ + 2 H₂O.", "ωB97M-V": 3.7, "PBE0-D3(BJ)": 4.6, "r²SCAN-D4": 3.5}, {"member": "Mn", "note": "[Mn(H₂O)₆]²⁺ + C₂H₃O₂⁻ ⇌ [Mn(C₂H₃O₂)(H₂O)₄]⁺ + 2 H₂O. Its record lists a doubt.", "ωB97M-V": 0.7, "PBE0-D3(BJ)": 2.0, "r²SCAN-D4": 1.0}, {"member": "Fe", "note": "[Fe(H₂O)₆]²⁺ + C₂H₃O₂⁻ ⇌ [Fe(C₂H₃O₂)(H₂O)₅]⁺ + H₂O.", "ωB97M-V": 2.7, "PBE0-D3(BJ)": 3.3, "r²SCAN-D4": 2.9}, {"member": "Co", "note": "[Co(H₂O)₆]²⁺ + C₂H₃O₂⁻ ⇌ [Co(C₂H₃O₂)(H₂O)₅]⁺ + H₂O.", "ωB97M-V": 2.6, "PBE0-D3(BJ)": 2.9, "r²SCAN-D4": 2.8}, {"member": "Ni", "note": "[Ni(H₂O)₆]²⁺ + C₂H₃O₂⁻ ⇌ [Ni(C₂H₃O₂)(H₂O)₅]⁺ + H₂O.", "ωB97M-V": 4.0, "PBE0-D3(BJ)": 4.1, "r²SCAN-D4": 4.2}, {"member": "Cu", "note": "[Cu(H₂O)₆]²⁺ + C₂H₃O₂⁻ ⇌ [Cu(C₂H₃O₂)(H₂O)₅]⁺ + H₂O.", "ωB97M-V": 2.7, "PBE0-D3(BJ)": 3.8, "r²SCAN-D4": 3.4}, {"member": "Zn", "note": "[Zn(H₂O)₆]²⁺ + C₂H₃O₂⁻ ⇌ [Zn(C₂H₃O₂)(H₂O)₅]⁺ + H₂O.", "ωB97M-V": 2.7, "PBE0-D3(BJ)": 3.0, "r²SCAN-D4": 2.6, "CCSD(T)": 2.9}, {"member": "Ge", "note": "[Ge(H₂O)₄]²⁺ + C₂H₃O₂⁻ ⇌ [Ge(C₂H₄O₂)(OH)(H₂O)]⁺ + 2 H₂O. Its record lists a doubt.", "ωB97M-V": 4.5, "PBE0-D3(BJ)": 5.5, "r²SCAN-D4": 5.0}, {"member": "Sr", "note": "[Sr(H₂O)₉]²⁺ + C₂H₃O₂⁻ ⇌ [Sr(C₂H₃O₂)(H₂O)₈]⁺ + H₂O.", "ωB97M-V": 1.2, "PBE0-D3(BJ)": 1.2, "r²SCAN-D4": 1.0}, {"member": "Ru", "note": "[Ru(H₂O)₆]²⁺ + C₂H₃O₂⁻ ⇌ [Ru(C₂H₃O₂)(H₂O)₅]⁺ + H₂O. Its record lists a doubt.", "ωB97M-V": 2.8, "PBE0-D3(BJ)": 4.2, "r²SCAN-D4": 4.1, "CCSD(T)": 3.3}, {"member": "Pd", "note": "[Pd(H₂O)₄]²⁺ + C₂H₃O₂⁻ ⇌ [Pd(C₂H₃O₂)(H₂O)₃]⁺ + H₂O. Its record lists a doubt.", "ωB97M-V": 5.8, "PBE0-D3(BJ)": 7.1, "r²SCAN-D4": 7.0, "CCSD(T)": 7.2}, {"member": "Cd", "note": "[Cd(H₂O)₇]²⁺ + C₂H₃O₂⁻ ⇌ [Cd(C₂H₃O₂)(H₂O)₅]⁺ + 2 H₂O.", "ωB97M-V": 2.2, "PBE0-D3(BJ)": 5.0, "r²SCAN-D4": 3.2}, {"member": "Sn", "note": "[Sn(H₂O)₅]²⁺ + C₂H₃O₂⁻ ⇌ [Sn(C₂H₃O₂)(H₂O)₃]⁺ + 2 H₂O.", "ωB97M-V": 3.8, "PBE0-D3(BJ)": 5.2, "r²SCAN-D4": 4.3}, {"member": "Ba", "note": "[Ba(H₂O)₉]²⁺ + C₂H₃O₂⁻ ⇌ [Ba(C₂H₃O₂)(H₂O)₈]⁺ + H₂O.", "ωB97M-V": 2.6, "PBE0-D3(BJ)": 4.0, "r²SCAN-D4": 3.4}, {"member": "Pt", "note": "[Pt(H₂O)₄]²⁺ + C₂H₃O₂⁻ ⇌ [Pt(C₂H₃O₂)(H₂O)₃]⁺ + H₂O.", "ωB97M-V": 4.2, "PBE0-D3(BJ)": 5.5, "r²SCAN-D4": 5.2, "CCSD(T)": 5.3}, {"member": "Hg", "note": "[Hg(H₂O)₆]²⁺ + C₂H₃O₂⁻ ⇌ [Hg(C₂H₃O₂)(H₂O)₃]⁺ + 3 H₂O. Its record lists a doubt.", "ωB97M-V": 2.3, "PBE0-D3(BJ)": 4.2, "r²SCAN-D4": 2.7}, {"member": "Pb", "note": "[Pb(H₂O)₆]²⁺ + C₂H₃O₂⁻ ⇌ [Pb(C₂H₃O₂)(H₂O)₃]⁺ + 3 H₂O.", "ωB97M-V": 2.5, "PBE0-D3(BJ)": 3.2, "r²SCAN-D4": 2.6}], "agreement": {"margin": 0.5, "all methods": {"on_each_member's_sign": {"agree": 18, "disagree": 0}, "on_each_pair's_order": {"agree": 83, "disagree": 3, "too_close_to_tell": 67}}, "PBE0-D3(BJ) against ωB97M-V": {"on_each_member's_sign": {"agree": 18, "disagree": 0}, "on_each_pair's_order": {"agree": 86, "disagree": 2, "too_close_to_tell": 65}, "mean_difference": 0.983, "mean_absolute_difference_as_percent_of_the_mean_size": 33.5, "mean_absolute_difference_in_changes_between_members_as_percent_of_their_mean_size": 62.0}, "r²SCAN-D4 against ωB97M-V": {"on_each_member's_sign": {"agree": 18, "disagree": 0}, "on_each_pair's_order": {"agree": 94, "disagree": 1, "too_close_to_tell": 58}, "mean_difference": 0.417, "mean_absolute_difference_as_percent_of_the_mean_size": 17.4, "mean_absolute_difference_in_changes_between_members_as_percent_of_their_mean_size": 44.2}, "CCSD(T) against ωB97M-V": {"on_each_member's_sign": {"agree": 4, "disagree": 0}, "on_each_pair's_order": {"agree": 5, "disagree": 0, "too_close_to_tell": 1}, "mean_difference": 0.8, "mean_absolute_difference_as_percent_of_the_mean_size": 20.6, "mean_absolute_difference_in_changes_between_members_as_percent_of_their_mean_size": 39.3}}}, {"quantity": "log₁₀ K of binding, with no outer waters", "methods_and_checks": ["Single points in def2-TZVPD and SMD water, with any CCSD(T) in a local approximation (DLPNO) and near its basis limit, on B3LYP-D4's structures and vibrations of the lowest forms that a learned potential proposed, at 25 °C. Each species' form was chosen by ωB97M-V, allowing for outer waters, and so needn't be its lowest without them, or in another method. Against 553 binding constants that were measured, or follow from measured constants, ωB97M-V's values with no outer waters were 9.3 powers of ten off on average (185% of their mean size), with a mean error of +9.3. The other methods' average misses were: PBE0-D3(BJ) 10.0, r²SCAN-D4 10.1, LC-ωPBE-D3(BJ) 10.4, CCSD(T) 9.1 (on 188). Between like-charged cases that differ only in the ion or the ligand, the 2741 changes were off by 121% of their measured mean size, and 93% of the 1754 of a power of ten or more had the right sign. Within one oxidation state, the 2708 changes were off by 120% of their measured mean size, and 93% of the 1736 of a power of ten or more had the right sign. The check of ωB97M-V, whose marks were 2 powers of ten, 50% and 85%, was missed."], "members": [{"member": "Mg", "note": "[Mg(H₂O)₆]²⁺ + C₂H₃O₂⁻ ⇌ [Mg(C₂H₃O₂)(H₂O)₅]⁺ + H₂O.", "ωB97M-V": 6.2, "PBE0-D3(BJ)": 6.6, "r²SCAN-D4": 6.8, "LC-ωPBE-D3(BJ)": 6.2}, {"member": "Ca", "note": "[Ca(H₂O)₉]²⁺ + C₂H₃O₂⁻ ⇌ [Ca(C₂H₃O₂)(H₂O)₆]⁺ + 3 H₂O.", "ωB97M-V": 8.7, "PBE0-D3(BJ)": 8.8, "r²SCAN-D4": 8.3, "LC-ωPBE-D3(BJ)": 9.6}, {"member": "Mn", "note": "[Mn(H₂O)₆]²⁺ + C₂H₃O₂⁻ ⇌ [Mn(C₂H₃O₂)(H₂O)₄]⁺ + 2 H₂O. Its record lists a doubt.", "ωB97M-V": 6.7, "PBE0-D3(BJ)": 6.7, "r²SCAN-D4": 6.9, "LC-ωPBE-D3(BJ)": 7.1}, {"member": "Fe", "note": "[Fe(H₂O)₆]²⁺ + C₂H₃O₂⁻ ⇌ [Fe(C₂H₃O₂)(H₂O)₅]⁺ + H₂O.", "ωB97M-V": 7.1, "PBE0-D3(BJ)": 7.5, "r²SCAN-D4": 8.2, "LC-ωPBE-D3(BJ)": 7.0}, {"member": "Co", "note": "[Co(H₂O)₆]²⁺ + C₂H₃O₂⁻ ⇌ [Co(C₂H₃O₂)(H₂O)₅]⁺ + H₂O.", "ωB97M-V": 7.4, "PBE0-D3(BJ)": 7.7, "r²SCAN-D4": 8.4, "LC-ωPBE-D3(BJ)": 7.3}, {"member": "Ni", "note": "[Ni(H₂O)₆]²⁺ + C₂H₃O₂⁻ ⇌ [Ni(C₂H₃O₂)(H₂O)₅]⁺ + H₂O.", "ωB97M-V": 8.0, "PBE0-D3(BJ)": 8.0, "r²SCAN-D4": 9.1, "LC-ωPBE-D3(BJ)": 7.8}, {"member": "Cu", "note": "[Cu(H₂O)₆]²⁺ + C₂H₃O₂⁻ ⇌ [Cu(C₂H₃O₂)(H₂O)₅]⁺ + H₂O.", "ωB97M-V": 10.2, "PBE0-D3(BJ)": 10.9, "r²SCAN-D4": 12.2, "LC-ωPBE-D3(BJ)": 10.6}, {"member": "Zn", "note": "[Zn(H₂O)₆]²⁺ + C₂H₃O₂⁻ ⇌ [Zn(C₂H₃O₂)(H₂O)₅]⁺ + H₂O.", "ωB97M-V": 7.0, "PBE0-D3(BJ)": 7.4, "r²SCAN-D4": 7.9, "LC-ωPBE-D3(BJ)": 7.0, "CCSD(T)": 7.2}, {"member": "Ge", "note": "[Ge(H₂O)₄]²⁺ + C₂H₃O₂⁻ ⇌ [Ge(C₂H₄O₂)(OH)(H₂O)]⁺ + 2 H₂O. Its record lists a doubt.", "ωB97M-V": 17.1, "PBE0-D3(BJ)": 17.9, "r²SCAN-D4": 18.2, "LC-ωPBE-D3(BJ)": 18.5, "CCSD(T)": 18.7}, {"member": "Sr", "note": "[Sr(H₂O)₉]²⁺ + C₂H₃O₂⁻ ⇌ [Sr(C₂H₃O₂)(H₂O)₈]⁺ + H₂O.", "ωB97M-V": 2.5, "PBE0-D3(BJ)": 3.0, "r²SCAN-D4": 3.3, "LC-ωPBE-D3(BJ)": 2.1}, {"member": "Ru", "note": "[Ru(H₂O)₆]²⁺ + C₂H₃O₂⁻ ⇌ [Ru(C₂H₃O₂)(H₂O)₅]⁺ + H₂O. Its record lists a doubt.", "ωB97M-V": 8.3, "PBE0-D3(BJ)": 8.8, "r²SCAN-D4": 10.1, "LC-ωPBE-D3(BJ)": 8.0, "CCSD(T)": 8.8}, {"member": "Pd", "note": "[Pd(H₂O)₄]²⁺ + C₂H₃O₂⁻ ⇌ [Pd(C₂H₃O₂)(H₂O)₃]⁺ + H₂O. Its record lists a doubt.", "ωB97M-V": 14.7, "PBE0-D3(BJ)": 16.1, "r²SCAN-D4": 17.5, "LC-ωPBE-D3(BJ)": 14.8, "CCSD(T)": 16.0}, {"member": "Cd", "note": "[Cd(H₂O)₇]²⁺ + C₂H₃O₂⁻ ⇌ [Cd(C₂H₃O₂)(H₂O)₆]⁺ + H₂O.", "ωB97M-V": 4.7, "PBE0-D3(BJ)": 5.2, "r²SCAN-D4": 5.6, "LC-ωPBE-D3(BJ)": 4.4, "CCSD(T)": 4.8}, {"member": "Sn", "note": "[Sn(H₂O)₅]²⁺ + C₂H₃O₂⁻ ⇌ [Sn(C₂H₄O₂)(OH)(H₂O)₂]⁺ + 2 H₂O.", "ωB97M-V": 10.3, "PBE0-D3(BJ)": 10.8, "r²SCAN-D4": 11.1, "LC-ωPBE-D3(BJ)": 11.4, "CCSD(T)": 11.8}, {"member": "Ba", "note": "[Ba(H₂O)₉]²⁺ + C₂H₃O₂⁻ ⇌ [Ba(C₂H₃O₂)(H₂O)₈]⁺ + H₂O.", "ωB97M-V": 2.9, "PBE0-D3(BJ)": 3.2, "r²SCAN-D4": 3.7, "LC-ωPBE-D3(BJ)": 2.3}, {"member": "Pt", "note": "[Pt(H₂O)₄]²⁺ + C₂H₃O₂⁻ ⇌ [Pt(C₂H₃O₂)(H₂O)₃]⁺ + H₂O.", "ωB97M-V": 15.4, "PBE0-D3(BJ)": 16.8, "r²SCAN-D4": 18.0, "LC-ωPBE-D3(BJ)": 15.5, "CCSD(T)": 16.5}, {"member": "Hg", "note": "[Hg(H₂O)₆]²⁺ + C₂H₃O₂⁻ ⇌ [Hg(C₂H₃O₂)(H₂O)₃]⁺ + 3 H₂O. Its record lists a doubt.", "ωB97M-V": 10.3, "PBE0-D3(BJ)": 11.3, "r²SCAN-D4": 11.0, "LC-ωPBE-D3(BJ)": 11.4, "CCSD(T)": 14.2}, {"member": "Pb", "note": "[Pb(H₂O)₆]²⁺ + C₂H₃O₂⁻ ⇌ [Pb(C₂H₃O₂)(H₂O)₃]⁺ + 3 H₂O.", "ωB97M-V": 9.8, "PBE0-D3(BJ)": 9.9, "r²SCAN-D4": 9.8, "LC-ωPBE-D3(BJ)": 10.5, "CCSD(T)": 11.5}], "agreement": {"margin": 0.5, "all methods": {"on_each_member's_sign": {"agree": 18, "disagree": 0}, "on_each_pair's_order": {"agree": 128, "disagree": 4, "too_close_to_tell": 21}}, "PBE0-D3(BJ) against ωB97M-V": {"on_each_member's_sign": {"agree": 18, "disagree": 0}, "on_each_pair's_order": {"agree": 136, "disagree": 0, "too_close_to_tell": 17}, "mean_difference": 0.517, "mean_absolute_difference_as_percent_of_the_mean_size": 5.9, "mean_absolute_difference_in_changes_between_members_as_percent_of_their_mean_size": 10.3}, "r²SCAN-D4 against ωB97M-V": {"on_each_member's_sign": {"agree": 18, "disagree": 0}, "on_each_pair's_order": {"agree": 131, "disagree": 1, "too_close_to_tell": 21}, "mean_difference": 1.04, "mean_absolute_difference_as_percent_of_the_mean_size": 12.5, "mean_absolute_difference_in_changes_between_members_as_percent_of_their_mean_size": 20.2}, "LC-ωPBE-D3(BJ) against ωB97M-V": {"on_each_member's_sign": {"agree": 18, "disagree": 0}, "on_each_pair's_order": {"agree": 136, "disagree": 0, "too_close_to_tell": 17}, "mean_difference": 0.233, "mean_absolute_difference_as_percent_of_the_mean_size": 5.2, "mean_absolute_difference_in_changes_between_members_as_percent_of_their_mean_size": 15.0}, "CCSD(T) against ωB97M-V": {"on_each_member's_sign": {"agree": 9, "disagree": 0}, "on_each_pair's_order": {"agree": 32, "disagree": 0, "too_close_to_tell": 4}, "mean_difference": 1.32, "mean_absolute_difference_as_percent_of_the_mean_size": 12.2, "mean_absolute_difference_in_changes_between_members_as_percent_of_their_mean_size": 25.3}}}, {"quantity": "the product's shortest bond from the centre to that ligand, in Å", "methods_and_checks": ["B3LYP-D4 in C-PCM water, with no outer waters. Each species' form was chosen by ωB97M-V, allowing for outer waters, and so needn't be its lowest without them, or in another method."], "members": [{"member": "Mg", "note": "In [Mg(C₂H₃O₂)(H₂O)₅]⁺.", "B3LYP-D4": 2.035}, {"member": "Ca", "note": "In [Ca(C₂H₃O₂)(H₂O)₆]⁺.", "B3LYP-D4": 2.441}, {"member": "Mn", "note": "In [Mn(C₂H₃O₂)(H₂O)₄]⁺.", "B3LYP-D4": 2.223}, {"member": "Fe", "note": "In [Fe(C₂H₃O₂)(H₂O)₅]⁺.", "B3LYP-D4": 2.043}, {"member": "Co", "note": "In [Co(C₂H₃O₂)(H₂O)₅]⁺.", "B3LYP-D4": 2.058}, {"member": "Ni", "note": "In [Ni(C₂H₃O₂)(H₂O)₅]⁺.", "B3LYP-D4": 2.039}, {"member": "Cu", "note": "In [Cu(C₂H₃O₂)(H₂O)₅]⁺.", "B3LYP-D4": 1.958}, {"member": "Zn", "note": "In [Zn(C₂H₃O₂)(H₂O)₅]⁺.", "B3LYP-D4": 2.045}, {"member": "Ge", "note": "In [Ge(C₂H₄O₂)(OH)(H₂O)]⁺.", "B3LYP-D4": 2.058}, {"member": "Sr", "note": "In [Sr(C₂H₃O₂)(H₂O)₈]⁺.", "B3LYP-D4": 2.62}, {"member": "Ru", "note": "In [Ru(C₂H₃O₂)(H₂O)₅]⁺.", "B3LYP-D4": 2.086}, {"member": "Pd", "note": "In [Pd(C₂H₃O₂)(H₂O)₃]⁺.", "B3LYP-D4": 1.993}, {"member": "Cd", "note": "In [Cd(C₂H₃O₂)(H₂O)₆]⁺.", "B3LYP-D4": 2.249}, {"member": "Sn", "note": "In [Sn(C₂H₄O₂)(OH)(H₂O)₂]⁺.", "B3LYP-D4": 2.457}, {"member": "Ba", "note": "In [Ba(C₂H₃O₂)(H₂O)₈]⁺.", "B3LYP-D4": 2.78}, {"member": "Pt", "note": "In [Pt(C₂H₃O₂)(H₂O)₃]⁺.", "B3LYP-D4": 2.003}, {"member": "Hg", "note": "In [Hg(C₂H₃O₂)(H₂O)₃]⁺.", "B3LYP-D4": 2.142}, {"member": "Pb", "note": "In [Pb(C₂H₃O₂)(H₂O)₃]⁺.", "B3LYP-D4": 2.439}]}]}